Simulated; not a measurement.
{"formula": "AgTaO3", "space_group": "R3c", "property": "phonon spectrum", "method": {"name": "harmonic phonons by finite displacements in r²SCAN", "program": "The DFT code for the forces and phonopy 4.13 for the interpolation, with our own scripts for the force constants and sums", "known_error": "In our tests of r²SCAN on insulators without moments, the highest optical frequency at Γ, without any longitudinal shift, was typically 1.3% from the measured one (91 crystals) and the entropy at 298 K 1.2% (62), with nine in ten within about 6 and 4%, but one soft polar mode was 30% too low."}, "notes": ["The force constants are from frozen waves at 4 distinct wavevectors, on a superlattice that is at least 11 Å across.", "The LO–TO splitting is from Born charges and ε∞ found by perturbation theory with r²SCAN.", "The sums over the modes are given whether or not the crystal survives to each temperature, and leave out anharmonicity and thermal expansion.", "An instability between the calculated wavevectors could be missed, as could a weak one to a uniform strain.", "The Debye temperature is that of a Debye spectrum with the same mean frequency, and can lie far from the usual one, which rests on the sound waves.", "The dispersion's lines are in the reciprocal axes of the conventional cell, and run from Γ up to the wave that doubles the primitive cell. A point with * is interpolated, which is least sure for the lowest branches, and can make a real mode imaginary. At ζ = 0 the longitudinal modes have their shift for that direction.", "Wavevectors q are in the reciprocal axes of the conventional cell.", "The values leave out spin–orbit coupling.", "The remaining notes are on the crystal's structure and ground state.", "The crystal's structure is within 0.1 Å of space group R-3c.", "r²SCAN puts Cu's and Ag's filled d levels too high, so such a compound's gap is typically 0.8 to 1.5 eV too narrow, and can close."], "values": {"has_imaginary_modes": false, "highest_frequency_cm-1": 927, "optical_frequencies_at_gamma_cm-1": [53, 55, 55, 73, 81, 81, 85, 101, 101, 133, 133, 208, 208, 219, 234, 258, 258, 282, 395, 422, 422, 512, 526, 526, 587, 587, 927], "frequencies_at_zone_boundary_cm-1": {"q = (0, 1/2, 1)": [27, 34, 38, 65, 68, 77, 80, 88, 98, 142, 161, 165, 202, 204, 226, 265, 277, 291, 316, 326, 340, 344, 420, 437, 478, 499, 508, 605, 828, 887], "q = (1/2, 0, 1/2)": [64, 64, 72, 72, 85, 85, 138, 138, 162, 162, 174, 174, 180, 180, 204, 204, 248, 248, 332, 332, 358, 358, 421, 421, 554, 554, 563, 563, 858, 858], "q = (0, 0, 3/2)": [65, 65, 78, 78, 78, 78, 150, 150, 150, 150, 178, 178, 197, 197, 197, 197, 241, 241, 358, 358, 358, 358, 400, 400, 563, 563, 563, 563, 861, 861]}, "dispersion_cm-1": {"(ζ, 0, 0)": {"ζ = 0": [0, 0, 0, 53, 55, 73, 79, 81, 85, 98, 101, 101, 133, 207, 208, 219, 234, 237, 258, 282, 395, 406, 422, 422, 512, 526, 587, 587, 763, 927], "ζ = 3/4*": [57, 65, 69, 72, 79, 85, 91, 143, 151, 154, 169, 179, 179, 203, 214, 236, 256, 278, 282, 298, 355, 389, 415, 418, 514, 557, 562, 575, 832, 884], "ζ = 3/2": [27, 34, 38, 65, 68, 77, 80, 88, 98, 142, 161, 165, 202, 204, 226, 265, 277, 291, 316, 326, 340, 344, 420, 437, 478, 499, 508, 605, 828, 887]}, "(ζ, ζ, 0)": {"ζ = 0": [0, 0, 0, 53, 55, 73, 79, 81, 85, 98, 101, 101, 133, 207, 208, 219, 234, 237, 258, 282, 395, 406, 422, 422, 512, 526, 587, 587, 763, 927], "ζ = 1/3*": [48, 60, 65, 73, 81, 83, 85, 115, 141, 168, 176, 177, 196, 199, 218, 271, 273, 279, 302, 306, 329, 349, 429, 431, 498, 525, 548, 579, 858, 862], "ζ = 1/2": [27, 34, 38, 65, 68, 77, 80, 88, 98, 142, 161, 165, 202, 204, 226, 265, 277, 291, 316, 326, 340, 344, 420, 437, 478, 499, 508, 605, 828, 887]}, "(0, 0, ζ)": {"ζ = 0": [0, 0, 0, 55, 55, 73, 77, 81, 81, 101, 101, 133, 133, 208, 208, 219, 234, 258, 258, 282, 374, 395, 422, 422, 526, 526, 587, 587, 770, 927], "ζ = 3/4*": [55, 55, 68, 69, 83, 83, 109, 110, 110, 128, 128, 164, 164, 218, 222, 224, 224, 269, 277, 277, 386, 399, 407, 407, 532, 532, 587, 587, 798, 911], "ζ = 3/2": [65, 65, 78, 78, 78, 78, 150, 150, 150, 150, 178, 178, 197, 197, 197, 197, 241, 241, 358, 358, 358, 358, 400, 400, 563, 563, 563, 563, 861, 861]}}, "density_of_states": {"bin_width_cm-1": 50, "percent_of_modes": [2, 22, 8, 13, 10, 8, 6, 4, 7, 1, 7, 5, 0, 0, 0, 0, 2, 3, 1]}, "mean_frequency_cm-1": 289, "mean_frequency_by_element_cm-1": {"Ag": 85, "Ta": 163, "O": 399}, "debye_temperature_of_the_mean_frequency_K": 554, "widest_gap_cm-1": 157, "branch_groups": [{"branches": 24, "range_cm-1": [0, 437], "kinetic_energy_percent": {"O": 50, "Ag": 25, "Ta": 25}}, {"branches": 4, "range_cm-1": [478, 606], "kinetic_energy_percent": {"O": 100}}, {"branches": 2, "range_cm-1": [763, 927], "kinetic_energy_percent": {"O": 98}}], "zero_point_energy_meV_per_atom": 53.7, "vibrational_free_energy_meV_per_atom": {"50 K": 53, "100 K": 50, "200 K": 35, "298 K": 12, "600 K": -98, "1000 K": -301}, "vibrational_entropy_J_per_K_mol_atoms": {"50 K": 3.2, "100 K": 9.0, "200 K": 19.1, "298 K": 26.7, "600 K": 42.3, "1000 K": 54.5}, "isochoric_heat_capacity_J_per_K_mol_atoms": {"50 K": 5.7, "100 K": 11.3, "200 K": 17.6, "298 K": 20.5, "600 K": 23.5, "1000 K": 24.4}, "isochoric_specific_heat_at_298_K_J_per_g_K": 0.305, "mean_on_site_force_constant_N_per_m": {"Ag": 54, "Ta": 389, "O": 192}, "rms_displacement_along_one_axis_at_298_K_Å": {"Ag": 0.109, "Ta": 0.069, "O": 0.09}, "rms_displacement_along_one_axis_at_0_K_Å": {"Ag": 0.045, "Ta": 0.029, "O": 0.06}, "rms_displacement_by_axis_at_298_K_Å": {"Ag": {"c": 0.125, "perpendicular to c": 0.099}, "Ta": {"c": 0.068, "perpendicular to c": 0.069}, "O": {"c": 0.095, "perpendicular to c": 0.088}}}, "structure": {"cell": {"a": 5.522, "c": 13.766}, "sites": [["Ag", "6a", 0, 0, 0], ["Ta", "6a", 0, 0, 0.2511], ["O", "18b", -0.0006, 0.4417, 0.4982]], "relaxed_in": "r²SCAN", "starting_structure": "a measured one from the Crystallography Open Database"}, "ground_state": {"method": "r²SCAN", "program": "dft", "energy_above_hull_meV_per_atom": 0, "magnetic_order": "none"}, "notes_on_the_results": {"notes": ["The optical frequencies at Γ are without the shift of the longitudinal modes, which takes none above the highest.", "The zone's boundary is listed only where a wave doubles the cell. The softest mode there has 96% of its kinetic energy on Ta. Ta moves furthest."]}, "run_times": {"this_property": ["r²SCAN single point, 11 runs (10 atoms, 6×6×6 k-mesh): 10 to 34 s each on 4 vCPUs (AMD EPYC), summing to 4.1 min.", "r²SCAN single point, 35 runs (20 atoms, 108 k-points): 10 to 37 s each on 16 vCPUs, summing to 9.5 min.", "r²SCAN DFPT permittivity and Born charges with their ground state (10 atoms, 5×5×5 k-mesh, further k-points of its own for the field's response): 18 s on 16 vCPUs (Intel Xeon).", "phonopy, phonon spectrum and thermal properties from given force constants (10 atoms): 3 s on 4 vCPUs (AMD EPYC).", "phonopy, phonon density of states from given force constants (10 atoms): 2 s on 4 vCPUs (AMD EPYC).", "phonopy, phonon dispersion from given force constants (10 atoms): 1 s on 4 vCPUs (AMD EPYC).", "Together these used 2.9 vCPU-hours."]}}